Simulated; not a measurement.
{"formula": "YAl6Si18O2N30", "space_group": "P1", "property": "refractive index and optical absorption", "method": {"name": "r²SCAN by independent particles, moved to HSE06's gap, without excitons, local fields, phonons or spin–orbit coupling", "program": "dft", "known_error": "We have no test on magnets, and in our tests on 54 other crystals with direct gaps over 1.2 eV, it missed the refractive index measured below the gap by 3% on average."}, "notes": ["The onsets share the error of HSE06's gap. We have no test on such magnets, and in our tests on 44 magnetic insulators of 3d metals HSE06 missed the measured gap by 0.7 eV on average.", "The remaining notes are on the crystal's structure and ground state.", "r²SCAN can choose the wrong magnetic order, or give one to a crystal that really has none."], "caution": "Some of these results are doubtful; see the notes after them.", "values": {"refractive_index_at_long_wavelengths": 2.19, "electronic_permittivity": 4.88, "refractive_index_at_589_nm": 1.64, "refractive_index_at_589_nm_by_polarisation": {"along c": 0.97, "at 8° from b": 1.95, "nearly perpendicular to the bc plane": 2.01}, "birefringence_at_long_wavelengths": 0.566, "birefringence_at_589_nm": 1.039, "abbe_number": null, "onset_of_direct_absorption_at_1_per_μm_eV": 1.12, "onset_above_band_gap_eV": 0.02, "onset_of_direct_absorption_at_10_per_μm_eV": 1.43, "direct_absorption_at_589_nm_per_μm": 4.4, "efficiency_of_an_ideal_solar_cell_0.5_μm_thick_by_direct_absorption_percent": 30.4}, "structure": {"cell": {"a": 7.883, "b": 7.881, "c": 11.339, "alpha": 89.58, "beta": 89.95, "gamma": 60.38}, "sites": [["Y", "1a", 0.0011, -0.001, 0.0013], ["Al", "1a", 0.0971, 0.7656, 0.7327], ["Al", "1a", 0.1846, 0.5798, 0.9859], ["Al", "1a", 0.4154, 0.7617, 0.8794], ["Al", "1a", 0.5085, 0.5881, 0.1375], ["Al", "1a", 0.7562, 0.8449, 0.8818], ["Al", "1a", 0.7562, 0.8422, 0.3888], ["Si", "1a", 0.1068, 0.7504, 0.2464], ["Si", "1a", 0.1447, 0.1191, 0.7361], ["Si", "1a", 0.1603, 0.1072, 0.2423], ["Si", "1a", 0.1774, 0.5883, 0.4878], ["Si", "1a", 0.2384, 0.1922, 0.491], ["Si", "1a", 0.2468, 0.1922, 0.9874], ["Si", "1a", 0.4174, 0.7634, 0.3813], ["Si", "1a", 0.5091, 0.5883, 0.6376], ["Si", "1a", 0.5757, 0.9409, 0.6354], ["Si", "1a", 0.5856, 0.2452, 0.9892], ["Si", "1a", 0.5873, 0.2427, 0.4887], ["Si", "1a", 0.5885, 0.9358, 0.135], ["Si", "1a", 0.7467, 0.1626, 0.2396], ["Si", "1a", 0.7498, 0.1645, 0.7322], ["Si", "1a", 0.8352, 0.4171, 0.3845], ["Si", "1a", 0.8429, 0.4227, 0.8842], ["Si", "1a", 0.9208, 0.5147, 0.63], ["Si", "1a", 0.9311, 0.5119, 0.1378], ["O", "1a", 0.3409, 0.6881, 0.0126], ["O", "1a", 0.3581, 0.6689, 0.506], ["N", "1a", 0.0055, 0.0072, 0.2095], ["N", "1a", 0.0162, 0.7559, 0.8837], ["N", "1a", 0.0244, 0.7224, 0.3785], ["N", "1a", 0.0558, 0.6282, 0.6171], ["N", "1a", 0.0648, 0.6309, 0.1332], ["N", "1a", 0.2487, 0.0347, 0.88], ["N", "1a", 0.2785, 0.0199, 0.3787], ["N", "1a", 0.3185, 0.0711, 0.6267], ["N", "1a", 0.3252, 0.0616, 0.1232], ["N", "1a", 0.3372, 0.3452, 0.4615], ["N", "1a", 0.3473, 0.6843, 0.2633], ["N", "1a", 0.3504, 0.3296, 0.9543], ["N", "1a", 0.358, 0.6762, 0.7488], ["N", "1a", 0.6241, 0.3392, 0.62], ["N", "1a", 0.6424, 0.3205, 0.1195], ["N", "1a", 0.6535, 0.0051, 0.5122], ["N", "1a", 0.6594, 0.0076, 0.7537], ["N", "1a", 0.6651, 0.6635, 0.3833], ["N", "1a", 0.6662, -0.0005, 0.2562], ["N", "1a", 0.6676, 0.6829, 0.6333], ["N", "1a", 0.679, 0.0001, 0.0142], ["N", "1a", 0.6771, 0.663, 0.8968], ["N", "1a", 0.6821, 0.6824, 0.1298], ["N", "1a", 0.7181, 0.2786, 0.3743], ["N", "1a", 0.7349, 0.2695, 0.8789], ["N", "1a", 0.9848, 0.3543, 0.2578], ["N", "1a", 0.9808, 0.3705, 0.7569], ["N", "1a", 0.9876, 0.3609, 0.5057], ["N", "1a", 0.9933, 0.0304, 0.7043], ["N", "1a", 0.9963, 0.3568, 0.0104]], "relaxed_in": "r²SCAN", "starting_structure": "a calculated one from the Materials Project"}, "ground_state": {"method": "r²SCAN", "program": "dft", "energy_above_hull_meV_per_atom": 101, "magnetic_order": "antiferromagnetic"}, "notes_on_the_results": {"notes": ["Every transition is moved up by 0.75 eV, which makes the least direct gap 1.10 eV, as in HSE06. That is also its band gap.", "The transition across r²SCAN's least direct gap is weak: its Kane energy 2|p|²/m is 0.02 eV, as a mean over polarisations. That is summed over the 2 transitions within about 0.03 eV of the lowest. No transition at that point up to 3.0 eV higher has a mean Kane energy of 1 eV.", "Some polarisation reaches 1 per μm at 1.11 eV, and at 1.63 eV all of them do, a spread of 0.52 eV. The first polarisation lies along c and the last nearly perpendicular to the bc plane, 87° apart.", "Up to 8 eV, the mean ε₂, smoothed by 0.1 eV, has a peak of 3.7 at 1.5 eV.", "Light of 589 nm lies above the direct gap, so the index there is the real part of a complex one, which we haven't tested and which can change fast with the wavelength. The mean index rises by 0.1518 from 656 to 486 nm, for an Abbe number of 4.3, which doesn't count, since the crystal absorbs at or near those wavelengths.", "The mean indices, the absorption, its onsets and the efficiency are from n and k averaged over the three principal polarisations, whose permittivities are the eigenvalues of the complex tensor. The electronic permittivity is the mean of those eigenvalues in the static limit, and so needn't be the mean index squared. At 589 nm the three polarisations have indices of 0.97, 1.95 and 2.01, and coefficients 4πk/λ of 11, 1.2 and 0.73 per μm. The onsets that are given for single polarisations are for linear ones, which needn't be these. Where the polarisations differ much, a real film or powder can be far from their mean, depending on its grains' size and orientation.", "Sunlight (AM1.5G) offers 44.2 mA/cm² above the band gap of 1.10 eV, of which a film 500 nm thick on a mirror, with no reflection at its front, absorbs 41.0. With only the radiative loss of a perfect absorber with that gap, a film's efficiency would be 30.4%. That is as uncertain as the absorption near the edge.", "The shift exceeds the gap that it corrects, so the strength of the absorption near the edge is uncertain. Where that absorption is strong, the index is uncertain too, even at long wavelengths. In a magnet one shift for all transitions is crude, and those within an ion's own shell, which colour many such crystals, are missing.", "The remaining notes are on the crystal's structure and ground state.", "In r²SCAN, a gap as narrow as this crystal's is often half the real one, or less."]}, "run_times": {"this_property": ["HSE06 single point with band energies (114 atoms, 9 k-points, bands at 2 k-points, spin-polarised): 6.6 min on 32 vCPUs (Intel Xeon).", "r²SCAN single point with independent-particle optics (114 atoms, 98 k-points, 560 bands, k·p interpolation between the k-points, spin-polarised): 33 min on 32 vCPUs (Intel Xeon).", "r²SCAN single point with independent-particle optics (114 atoms, 98 k-points, 1 k-point for the optics, 136 empty bands, spin-polarised): 26 min on 32 vCPUs (Intel Xeon).", "Together these used 35 vCPU-hours."]}}